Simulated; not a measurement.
{"formula": "YAg2", "space_group": "I4/mmm", "property": "relaxed structure and ground state", "method": {"name": "r²SCAN+D3", "program": "dft", "in_general": "The crystal is relaxed with density functional theory in a plane-wave PAW code, using r²SCAN+D3, with spin. That is r²SCAN, a meta-GGA functional, with the D3(BJ) correction for dispersion forces. DFT starts from a learned potential's guess (PET-MAD or PET-OMat) where that lies near the starting structure, and from the starting structure too where the guess goes far. A few collinear magnetic orders are tried wherever a moment survives, and the relaxation keeps the starting symmetry unless such an order lowers it. All this is at 0 K, for perfectly ordered crystals, without zero-point energy, spin–orbit coupling or a Hubbard U. D3 adds an attraction between pairs of atoms, whose strength goes by their elements and their numbers of neighbours. It is used with Becke–Johnson damping and without its three-body term. D4 has one, but its pair terms differ too, since they depend on charges and have other fitted numbers. In the binding between layers, chains or molecules, that difference outweighed the triples in about half of 38 crystals that we compared. For some elements the pairs' strength can change abruptly with the number of neighbours, which put steps of up to 75 meV per atom in the energies of their measured crystals as we scaled the cells. Such steps turned up with Cr, Mn, Fe, Co, Ni, Ge, Mo, Tc, Ru, Pd, In, Sn, W, Re, Tl and Pb, though seldom with some of them."}, "structure": {"cell": {"a": 3.684, "c": 9.179}, "sites": [["Y", "2a", 0, 0, 0], ["Ag", "4e", 0, 0, 0.3288]], "relaxed_in": "r²SCAN+D3", "starting_structure": "a calculated one from the Materials Project", "before_relaxation": {"space_group": "I4/mmm", "cell": {"a": 3.72, "c": 9.217}, "sites": [["Y", "2a", 0, 0, 0], ["Ag", "4e", 0, 0, 0.3293]]}}, "values": {"volume_Å3_per_atom": 20.77, "density_g_per_cm3": 8.12, "formation_energy_eV_per_atom": -0.314, "band_gap_eV": 0.0, "magnetic_order": "none"}, "notes_on_the_results": {"notes": ["Relaxed YAg₂: space group I4/mmm, 3 atoms in the primitive cell, 20.77 Å³ per atom, 8.12 g/cm³", "Neighbours: Y has 10 Ag (2 at 3.02 and 8 at 3.04 Å) and 4 Y at 3.68 Å. Ag has 5 Ag (4 at 2.98 and 1 at 3.14 Å) and 5 Y (1 at 3.02 and 4 at 3.04 Å).", "Formation energy: −0.314 eV per atom, from hcp Y (space group P6_3/mmc, ferromagnetic in r²SCAN+D3, unlike the real metal; the moments lower it by about 40 meV per atom) and fcc Ag (space group Fm-3m).", "Magnetism: no moments. No lower state came from starting with parallel spins.", "Band gap (r²SCAN+D3): none, so it is a metal. The density of states at the Fermi level, averaged over about 0.1 eV, is 0.38 per eV per atom."]}, "run_times": {"this_calculation": ["r²SCAN+D3 single point, 4 runs (3 atoms): from 4 s (147 k-points, spin-polarised) to 5 s (512 k-points, spin-polarised, light settings) on 4 vCPUs (AMD EPYC), summing to 17 s.", "r²SCAN+D3 relaxation (3 atoms, 576 k-points, 6 steps): 7 s on 4 vCPUs (AMD EPYC).", "r²SCAN+D3 relaxation (3 atoms, 3,888 k-points, 5 steps): 17 s on 16 vCPUs (Intel Xeon).", "r²SCAN+D3 single point with band energies (3 atoms, 864 k-points, bands at 336 k-points): 8 s on 4 vCPUs (AMD EPYC).", "s-dftd3, D3 dispersion energies at several volumes (3 atoms): 1 s on 4 vCPUs (AMD EPYC).", "Together these used 6.7 vCPU-minutes."]}}